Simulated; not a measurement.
{"formula": "Ba3Si6O12N2", "space_group": "P-3", "property": "Seebeck coefficient against doping and temperature", "of": {"carriers": "electrons"}, "method": {"name": "Boltzmann equation at a constant relaxation time, on r²SCAN's bands with spin–orbit coupling", "program": "The DFT code and BoltzTraP2 26.3.1"}, "notes": ["BoltzTraP2 interpolated the bands from 59 k-points that symmetry leaves distinct, and misses further points near the edges by about 2 meV.", "Each mass is that of one parabolic band with as many electrons and the same conductivity or Seebeck coefficient.", "The values without an axis are for grains of all orientations side by side.", "While one sign of carrier conducts, the coefficient depends on how the relaxation time changes with energy, and not on its length. The second set of values has scattering in proportion to the density of states, which in doped crystals missed measurements by more, nearly always falling short, and sometimes had the wrong sign.", "The highest power factor is sought among the dopings of 10¹⁷ to 10²¹ per cm³ that give the coefficient the carriers' own sign, and leave the Fermi level within 0.5 eV of the gap.", "Doping only moves the Fermi level in the static crystal's bands, which is crude at 10²¹ per cm³. Phonon drag and polarons are left out, and whether the crystal can be so doped or so heated isn't calculated.", "The remaining notes are on the crystal's structure and ground state.", "The gap in r²SCAN is typically 20 to 30% too narrow, by our tests."], "caution": "Some of these results are doubtful; see the notes after them.", "structure": {"cell": {"a": 7.521, "c": 6.487}, "sites": [["Ba", "1a", 0, 0, 0], ["Ba", "2d", "1/3", "2/3", 0.102], ["Si", "6g", 0.1713, 0.4068, 0.6103], ["O", "6g", 0.0154, 0.3178, 0.4101], ["O", "6g", 0.0615, 0.3607, 0.8283], ["N", "2d", "1/3", "2/3", 0.5647]], "relaxed_in": "r²SCAN", "starting_structure": "a calculated one from the Materials Project"}, "values": {"net_doping_per_cm3": [1e+18, 1e+19, 1e+20, 1e+21], "seebeck_coefficient_microvolt_per_K": {"300 K": [-408, -217, -71, null], "600 K": [-499, -304, -129, null], "900 K": [-553, -356, -171, null]}, "seebeck_coefficient_with_scattering_by_density_of_states_microvolt_per_K": {"300 K": [-357, -172, -43, null], "600 K": [-447, -252, -85, null], "900 K": [-497, -301, -119, null]}, "seebeck_coefficient_by_axis_microvolt_per_K": {"a": {"300 K": [-408, -216, -70, null], "600 K": [-497, -302, -126, null], "900 K": [-549, -352, -166, null]}, "c": {"300 K": [-409, -218, -74, null], "600 K": [-503, -307, -133, null], "900 K": [-560, -363, -180, null]}}, "conductivity_over_relaxation_time_1e18_per_ohm_m_s": {"300 K": [0.053, 0.52, 4.9, null], "600 K": [0.05, 0.5, 4.7, null], "900 K": [0.047, 0.47, 4.4, null]}, "conductivity_over_relaxation_time_by_axis_1e18_per_ohm_m_s": {"a": {"300 K": [0.051, 0.5, 4.6, null], "600 K": [0.048, 0.47, 4.4, null], "900 K": [0.044, 0.44, 4.1, null]}, "c": {"300 K": [0.057, 0.57, 5.4, null], "600 K": [0.055, 0.55, 5.3, null], "900 K": [0.053, 0.53, 5.1, null]}}, "fermi_level_above_the_conduction_band_bottom_eV": {"300 K": [-0.06, 0.01, 0.14, null], "600 K": [-0.17, -0.05, 0.12, null], "900 K": [-0.31, -0.12, 0.09, null]}, "conductivity_mass_in_electron_masses": {"300 K": [0.53, 0.54, 0.58, null], "600 K": [0.56, 0.57, 0.6, null], "900 K": [0.6, 0.6, 0.63, null]}, "seebeck_mass_in_electron_masses": {"300 K": [0.51, 0.52, 0.53, null], "600 K": [0.52, 0.52, 0.53, null], "900 K": [0.53, 0.53, 0.53, null]}, "highest_power_factor_over_relaxation_time_1e10_W_per_m_K2_s": {"300 K": 2.9, "600 K": 7.8, "900 K": 13}, "doping_at_that_power_factor_per_cm3": {"300 K": 3e+19, "600 K": 9e+19, "900 K": 1e+20}, "seebeck_coefficient_at_that_power_factor_microvolt_per_K": {"300 K": -131, "600 K": -139, "900 K": -147}, "gap_of_these_bands_eV": 5.33}, "ground_state": {"method": "r²SCAN", "program": "dft", "energy_above_hull_meV_per_atom": 0, "magnetic_order": "none"}, "notes_on_the_results": {"notes": ["The bands have a gap of 5.33 eV, against a gap of 5.33 eV without spin–orbit coupling.", "Within 0.3 eV of their bottom, the conduction bands have minima at Γ (one valley).", "A null Seebeck coefficient at one doping is where the Fermi level would lie over 0.5 eV beyond the gap, which wasn't calculated."], "on_the_method": {"known_error": "In our only tests with gaps over 1 eV in r²SCAN, on three oxides and TiCoSb, whose gaps reach 2.2 eV, it fell short of all 14 measured coefficients, typically by a third."}}, "run_times": {"this_property": ["r²SCAN+SOC single point with band energies, 3 runs (23 atoms, 36 k-points): from 14 s (bands at 4 k-points) to 36 s (bands at 67 k-points) on 16 vCPUs (AMD EPYC), summing to 71 s.", "BoltzTraP2, band interpolation and Boltzmann transport (23 atoms, 11 bands, 59 irreducible k-points): 5 s on 4 vCPUs (AMD EPYC).", "BoltzTraP2, band interpolation and search for valleys (23 atoms, 11 bands, 59 irreducible k-points): 3 s on 4 vCPUs (AMD EPYC).", "Together these used 19 vCPU-minutes."]}}